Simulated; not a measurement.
{"formula": "LiTi2N3", "space_group": "Immm", "property": "band gap", "method": {"name": "HSE06, without phonons or spin–orbit coupling, but for the values that name the coupling", "program": "dft", "known_error": "In our tests on 150 semiconductors to which it gave 1 to 4 eV, HSE06 missed the measured gap by 0.3 eV on average, and was up to about 1 eV too narrow in ionic ones."}, "notes": ["Coordinates of k are in the reciprocal axes of the conventional cell."], "values": {"band_gap_eV": 1.0, "gap_type": "indirect", "valence_top_at": "Γ", "conduction_bottom_at": "zone-boundary point k = (0, 0, 1)", "least_direct_gap_eV": 1.78, "least_direct_gap_at": "zone-boundary point k = (0, 0, 1)", "band_gap_with_spin_orbit_eV": 1.0}, "structure": {"cell": {"a": 2.976, "b": 4.119, "c": 9.091}, "sites": [["Li", "2a", 0, 0, 0], ["Ti", "4i", 0, 0, 0.3372], ["N", "2d", 0.5, 0, 0.5], ["N", "4j", 0.5, 0, 0.1857]], "relaxed_in": "r²SCAN", "starting_structure": "a calculated one from the Open Quantum Materials Database"}, "ground_state": {"method": "r²SCAN", "program": "dft", "energy_above_hull_meV_per_atom": 0, "band_gap_eV": 0.45, "magnetic_order": "none"}, "notes_on_the_results": {"notes": ["Spin–orbit coupling doesn't change the gap in r²SCAN on this structure, and so is taken not to change HSE06's."]}, "run_times": {"this_property": ["HSE06 single point with band energies (6 atoms, 243 k-points, bands at 5 k-points): 11 s on 16 vCPUs (Intel Xeon).", "HSE06 single point (6 atoms, 243 k-points): 11 s on 16 vCPUs (Intel Xeon).", "r²SCAN+SOC single point with band energies (6 atoms, 243 k-points, with a search for the band edges over many further k-points): 7 s on 16 vCPUs (Intel Xeon).", "Together these used 7.7 vCPU-minutes.", "Of these, the runs added for a study of the band edges with spin–orbit coupling (methods run: r²SCAN+SOC) used 1.9 vCPU-minutes.", "A calculation may also rest on runs that weren't added for it."]}}